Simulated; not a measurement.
{"title": "F₂ breaking the Si–Ge dimer bond of (*Ge)(*GeH)(*Si)SiH, on Si₀.₅Ge₀.₅(100)-(2×1), with one H on each dimer atom, at site 2", "sort": "cleavage of a dimer bond", "process": "chemical etching, by neutral molecules or atoms in a vacuum, with no ions, light or solvent", "equation": "(*Ge)(*GeH)(*Si)SiH + F₂(g) → (*Ge)(*Si)SiHF + *GeHF", "notation": "A star marks an atom that is bound to the rest of the solid, a dot a dangling bond, and (g) one molecule or atom in the gas.", "surface": "Si₀.₅Ge₀.₅(100)-(2×1), with one H on each dimer atom.", "molecules": ["F₂, fluorine"], "series": [{"series": "A molecule breaks one of a surface atom's bonds (the proton's relay: none; the surface: Si₀.₅Ge₀.₅(100)-(2×1), with one H on each dimer atom; the site: 2; the bond: to *GeH (a dimer bond); the atom's end groups: H; the atom's bonds to the solid: 3)", "what_changes": "the etchant", "here": "F₂"}, {"series": "A molecule breaks one of a surface atom's bonds (the etchant: F₂; the proton's relay: none; the surface: Si₀.₅Ge₀.₅(100)-(2×1), with one H on each dimer atom; the site: 2; the atom's end groups: H; the atom's bonds to the solid: 3; the kind of bond: one to the solid)", "what_changes": "the bond", "here": "to *GeH (a dimer bond)"}, {"series": "A molecule breaks one of a surface atom's bonds (the etchant: F₂; the proton's relay: none; the atom's end groups: H; the atom's bonds to the solid: 3; the kind of bond: one to the solid)", "what_changes": "the surface and its site, and where an atom has unlike bonds the one that breaks", "here": "Si₀.₅Ge₀.₅(100)-(2×1), with one H on each dimer atom; site 2; (*Ge)(*GeH)(*Si)SiH; bond to *GeH (a dimer bond)"}], "method": {"slab": "The slab was cut from the bulk crystal, with 7 atomic layers and an H-capped back. The lowest 2 layers and their H are held. For this record DFT relaxed all but the 32 held atoms of the slab's 80 (Ge₂₈Si₂₈H₂₄), in a periodic cell of 11.07 by 11.07 Å at 90° (1.22 nm²) that is 22.5 Å high.", "dft": "Plane-wave PAW DFT, with a cutoff of 570 eV (around which the plane waves fade out), a 2×2 mesh of k-points shifted from Γ by 0.5 and 0.5 of a step, Gaussian smearing of 0.01 eV and a dipole correction. Each gas is one molecule in a box, at the same cutoff. Structures were converged on r²SCAN+rVV10's own forces, to 0.03 eV/Å unless a doubt says otherwise, by our optimiser, in which a learned potential only chooses the next point. Each energy is then a single point with a search for lower electronic states, magnetic ones included. The values in HSE06-D3(BJ), rev-vdW-DF2, RPBE and ωB97M-V are such single points on r²SCAN+rVV10's structures, and not those methods' own minima or saddles. RPBE has no dispersion term, so can put a state that dispersion binds, as it does a large adsorbed molecule, far too high.", "search": "Paths were searched with the potential PET-MAD (PET-MAD-S 1.6, learned from r²SCAN without spin), with D3(BJ) added. From 1 choice of reacting atoms it relaxed 80 poses with the bonds half made, tried to climb from 16 of them to saddles, and drove the bonds from 26 other starts, and found 0 paths. A path, or another reaction altogether, may exist. Beside those counts, a second search from 40 new starts, with another learned potential, offered DFT no further path. Paths that begin after some other reaction were refused. That was so for 7 of the first search's tries, so another reaction may come first. Products with no other broken bond were also sought from every side of the bond. In a further try DFT led the etchant to the bond along 1 open line, which PET-MAD had helped to choose. On a line, one of the etchant's atoms was held near points 0.2 Å apart while the rest relaxed roughly, and was then let go. Saddles were sought freely from the humps of any line that ended as asked. Of 1 start, none gave the step's new bonds with no other change, and 1 took the etchant to another atom or bond.", "zero_point_terms": "They are harmonic, from the vibrations of 11 atoms at and around the reacting bonds, with all the others held.", "warnings": "The optimiser's points go through the program's interface for dynamics, which can warn of a trajectory's energy whenever the search jumps to an unrelated structure. A real change of electronic state at a given structure shows against its single point, and is then listed as a doubt."}, "known_errors": ["Where 17 saddles from the same search were set against experiments, mostly for small molecules on silicon and metals, r²SCAN+rVV10's energy from the gas was off by 0.38 eV on average (70% of their mean size), and too low in 16. Against seven measured activation energies of eliminations from silanes, halodisilanes and germanes in the gas, r²SCAN+rVV10 with zero-point terms was off by 0.18 eV on average (8%), and missed our mark on the changes between like reactions (0.28 eV off, or about 100% of their mean size). On those molecules ωB97M-V (7%) and CCSD(T) (5%) met our marks. The highest step of one atom's removal didn't predict the measured activation energies of eight whole etches of Si and SiO₂, and missed our mark. Three of those, all by halogens or their atoms, had a stage for which no path to a stable product was found, and the other five were off by 0.8 eV on average (about 80%).", "In a random 44 steps with a whole barrier, a harder search from another seed moved that by a mean 0.04 eV (3%), and lowered no highest saddle by over 0.05 eV, but in two it found only a barrier 0.3 or 0.5 eV (5 or 48%) higher. Of eight with a partial or stray path, it lowered one by 1.05 eV (75% of those barriers' mean). Of 11 with no barrier, it gave a saddle in one. ", "Energies are electronic ones, extrapolated to no smearing, with no zero-point, thermal or entropy terms and no spin–orbit coupling. They hold for this slab and coverage, and the slab's size wasn't varied for this case."], "doubts": ["In this step both of the molecule's halves form new bonds. A step in which one atom is taken and the rest escapes as a radical wasn't searched, and may be easier.", "The alloy is one random arrangement, with each layer half Ge and every dimer Si–Ge, whereas Ge gathers at a real face."], "reacting_bonds": {"mechanism_searched": "The reacting Si atom gains F, and the Ge atom from which it parts gains F.", "where_the_product's_search_began": "directly", "bonds_to_form": ["Si49–F81", "Ge52–F82"], "bonds_to_break": ["F81–F82", "Si49–Ge52"]}, "outcome": "No path for this step was found, so the barrier is unknown. The search ended thus: “The search with the potential found no path.” The product is the lowest that a separate search with the potential found, relaxed by DFT. That was the first search's, and a lower one was then found. But a freer search for the etchant's first reaction there, which has a record of its own, did find a path on which this bond parts.", "values": [{"quantity": "barrier", "definition": "No path was found.", "eV": null}, {"quantity": "reaction energy", "definition": "The energy of the surface after the step less that of the reactants apart. It's negative where the step releases energy.", "eV": {"r²SCAN+rVV10": -7.13, "HSE06-D3(BJ)": -6.95, "rev-vdW-DF2": -6.79, "RPBE": -6.24, "ωB97M-V": -7.22}, "agreement": "The slab's 4 methods with dispersion agree on the sign, and span 0.43 eV, or 6% of r²SCAN+rVV10's value. RPBE, without dispersion, has the same sign as r²SCAN+rVV10.", "zero_point_term_to_add_eV": {"r²SCAN+rVV10": 0.07}}, {"quantity": "reaction energy to the lowest product found", "definition": "The same equation's energy, to the lowest product of a separate search over sites and conformers, which a learned potential proposed and DFT relaxed. No path to that product was calculated. This case's series take this value. Its route or site: directly. In it Si49 is bonded to H73, F81, Si42 and Ge41; Ge52 is bonded to H76, F82, Ge44 and Ge45; F81 is bonded to Si49; F82 is bonded to Ge52.", "eV": {"r²SCAN+rVV10": -7.21, "HSE06-D3(BJ)": -7.05, "rev-vdW-DF2": -6.88, "RPBE": -6.36, "ωB97M-V": -7.3}, "agreement": "The slab's 4 methods with dispersion agree on the sign, and span 0.42 eV, or 6% of r²SCAN+rVV10's value. RPBE, without dispersion, has the same sign as r²SCAN+rVV10."}], "states": {"about": "All of these are r²SCAN+rVV10's, unless a key names another method. An atom's number is its place in the cell, and a bonded neighbour is any atom within about 1.3 times the sum of the covalent radii, which at a saddle can be a mere contact. Energies count from the surface before the step, with any arriving gas far away. Stiff vibrations are the harmonic ones above 1300 cm⁻¹, of the atoms around the reacting bonds alone. Bader's charges are left out where their basins were doubtful, and on a slab with covalent bonds between like atoms, where their signs can mislead. Löwdin's are on another scale, and are too positive by the electrons that their orbitals miss, as their mean shows. A slab's gap and edges are those of the whole thin slab at its k-points, surface states and underside included, so they aren't the material's own. Those points omit Γ, so they can overstate even the slab's gap, and serve only to compare states. Where a molecule has no bound empty level, its LUMO is a state of its box. The dipole is the whole cell's, and is positive where its positive end is on top.", "in_order": [{"state": "the surface before the step", "is": "a minimum", "lengths_Å": {"Si49–Ge52": 2.45}, "stiff_vibrations_per_cm": [2055, 2160], "bonded_neighbours_Å": {"Si49": "H73 1.49, Si42 2.36, Ge41 2.40, Ge52 2.45", "Ge52": "H76 1.54, Ge44 2.44, Ge45 2.45, Si49 2.45"}, "loewdin_charges_e": {"Si49": 0.2, "Ge52": 0.08, "mean of all atoms": 0.03}, "gap_eV": {"r²SCAN+rVV10": 1.68, "HSE06-D3(BJ)": 2.07}, "band_edges_from_the_vacuum_eV": {"r²SCAN+rVV10": {"highest_filled": -5.06, "lowest_empty": -3.38}, "HSE06-D3(BJ)": {"highest_filled": -5.27, "lowest_empty": -3.2}}, "dipole_e_Å": 0.01}, {"state": "the arriving gas", "is": "a molecule of F₂", "lengths_Å": {"F81–F82": 1.4}, "bonded_neighbours_Å": {"F81": "F82 1.40", "F82": "F81 1.40"}, "loewdin_charges_e": {"F81": 0.02, "F82": 0.02, "mean of all atoms": 0.02}, "homo_lumo_gap_eV": {"r²SCAN+rVV10": 4.73, "HSE06-D3(BJ)": 7.19}}, {"state": "the surface after the step", "is": "a minimum", "energy_eV": -7.13, "lengths_Å": {"Si49–F81": 1.6, "Ge52–F82": 1.77, "F81–F82": 2.56, "Si49–Ge52": 4.33}, "stiff_vibrations_per_cm": [2050, 2142], "bonded_neighbours_Å": {"Si49": "H73 1.49, F81 1.60, Si42 2.36, Ge41 2.39", "Ge52": "H76 1.54, F82 1.77, Ge44 2.42, Ge45 2.42", "F81": "Si49 1.60", "F82": "Ge52 1.77"}, "loewdin_charges_e": {"Si49": 0.86, "Ge52": 0.65, "F81": -0.46, "F82": -0.49, "mean of all atoms": 0.03}, "gap_eV": {"r²SCAN+rVV10": 1.69, "HSE06-D3(BJ)": 2.1}, "band_edges_from_the_vacuum_eV": {"r²SCAN+rVV10": {"highest_filled": -5.36, "lowest_empty": -3.67}, "HSE06-D3(BJ)": {"highest_filled": -5.59, "lowest_empty": -3.49}}, "dipole_e_Å": -0.2}]}, "structures": {"about": "Positions in Å of the reacting groups and the atoms that hold them, with the vacuum along +z. The minima and saddles are r²SCAN+rVV10's. The slab is periodic in its plane, so two bonded atoms may be printed a cell apart.", "the surface before the step": "Ge41 4.23 4.08 13.94; Si42 6.99 6.84 13.84; Ge44 6.83 1.44 13.93; Ge45 9.63 4.24 13.85; Si49 6.06 5.08 15.11; Ge52 7.78 3.32 15.16; H73 5.72 5.49 16.50; H76 8.18 2.98 16.60", "the surface after the step": "Ge41 4.20 4.09 14.00; Si42 6.96 6.88 13.88; Ge44 6.84 1.35 13.90; Ge45 9.71 4.22 13.83; Si49 5.28 5.87 15.18; Ge52 8.31 2.78 15.18; H73 4.21 6.92 15.15; H76 9.05 2.09 16.34; F81 5.54 5.69 16.75; F82 7.23 3.93 15.99"}, "run_times": ["search for the step's paths with the learned potential PET-MAD and D3(BJ), 2 runs (82 atoms): 361 to 3,373 s each on 16 vCPUs (AMD EPYC).", "starts for a second search with the learned potential PET-MAD and D3(BJ), 2 runs (82 atoms): 166 to 245 s each on 8 vCPUs (AMD EPYC, Intel Xeon).", "searches for saddles and their ends with a learned potential, and not DFT, 2 runs (82 atoms): 93 to 142 s each on one shared H100.", "search for the lowest product with the learned potential PET-MAD and D3(BJ) (82 atoms): 208 s on 16 vCPUs (AMD EPYC).", "r²SCAN+rVV10 relaxation, with the learned potential PET-MAD choosing the steps, 6 runs (80 to 82 atoms): 38 to 73 s each on 16 vCPUs (AMD EPYC, Intel Xeon).", "r²SCAN+rVV10 single point, with a search for lower electronic states, 8 runs (80 to 82 atoms): 74 to 368 s each on 16 vCPUs (AMD EPYC, Intel Xeon).", "r²SCAN+rVV10 relaxation of a molecule in the DFT code, with the learned potential PET-MAD choosing the steps (2 atoms): 16 s on 8 vCPUs (AMD EPYC).", "r²SCAN+rVV10 single point of a molecule in the DFT code, with a search for lower electronic states (2 atoms): 18 s on 8 vCPUs (AMD EPYC).", "rev-vdW-DF2 single point of a molecule in the DFT code, with a search for lower electronic states (2 atoms): 8 s on 8 vCPUs (AMD EPYC).", "RPBE single point of a molecule in the DFT code, with a search for lower electronic states (2 atoms): 5 s on 8 vCPUs (AMD EPYC).", "HSE06-D3(BJ) single point of a molecule in the DFT code, with a search for lower electronic states (2 atoms): 14 s on 8 vCPUs (AMD EPYC).", "ωB97M-V single point of a molecule in the DFT code, with a search for lower electronic states (2 atoms): 33 s on 8 vCPUs (AMD EPYC).", "rev-vdW-DF2 single point, with a search for lower electronic states, 5 runs (80 to 82 atoms): 45 to 106 s each on 16 vCPUs (AMD EPYC, Intel Xeon).", "RPBE single point, with a search for lower electronic states, 5 runs (80 to 82 atoms): 35 to 102 s each on 16 vCPUs (AMD EPYC).", "HSE06-D3(BJ) single point, with a search for lower electronic states, 4 runs (80 to 82 atoms): 18 to 27 s each on one H200.", "ωB97M-V single point, with a search for lower electronic states, 2 runs (80 to 82 atoms): 43 to 51 s each on one H200.", "r²SCAN+rVV10 force constants by finite differences in the DFT code, 4 runs (80 to 82 atoms): 658 to 1,308 s each on 16 vCPUs (AMD EPYC 9755, Intel Xeon 6975P-C).", "r²SCAN+rVV10 force constants by finite differences in the DFT code (2 atoms): 20 s on 8 vCPUs (AMD EPYC).", "r²SCAN+rVV10 search for saddles and their ends in the DFT code, with the learned potential PET-MAD choosing the steps (82 atoms): 398 s on 16 vCPUs (AMD EPYC).", "search for open lines to the bond with the learned potential PET-MAD and D3(BJ) (82 atoms): 529 s on 16 vCPUs (Intel Xeon).", "r²SCAN+rVV10 search for a direct attack in the DFT code, with the learned potential PET-MAD choosing the steps (82 atoms): 636 s on 16 vCPUs (Intel Xeon).", "search for an intact product with the learned potential PET-MAD and D3(BJ) (82 atoms): 310 s on 16 vCPUs (AMD EPYC).", "HSE06-D3(BJ) single point, with a search for lower electronic states (82 atoms): 598 s on 16 vCPUs (AMD EPYC).", "ωB97M-V single point, with a search for lower electronic states (82 atoms): 4,063 s on 16 vCPUs (Intel Xeon)."]}